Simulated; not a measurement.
{"formula": "La12Co5Pt", "space_group": "C2/m", "property": "plasma frequency and Fermi velocity", "method": {"name": "r²SCAN+rVV10", "program": "The DFT code and BoltzTraP2 26.3.1", "known_error": "In our tests on 28 metals, its plasma frequencies missed the measured ones by 13% in the median and were mostly too high, most of all in the magnets Fe and FeSn, at 1.7 and 2.6 times the measured."}, "notes": ["BoltzTraP2 interpolated the bands from 2263 irreducible k-points. The sums over the Fermi surface are at 300 K, without spin–orbit coupling. The plasma frequency is Drude's, unscreened. All electrons are taken to have one mean free path λ, which isn't calculated. Correlations that make electrons heavier are left out.", "These are the figures of the magnetic order that is given, and can change much with that order.", "The remaining notes are on the crystal's structure and ground state.", "r²SCAN puts the magnetic metals Cr, Fe and Co too low in energy beside many of their compounds, so one that has been made can seem unstable, most of all where that element is among its competing phases."], "caution": "The crystal's structure or ground state is in some doubt; see the notes after the results.", "structure": {"cell": {"a": 7.102, "b": 12.348, "c": 12.739, "beta": 100.25}, "sites": [["La", "4i", 0.1837, 0, 0.6174], ["La", "4i", 0.373, 0, 0.1189], ["La", "8j", 0.1335, 0.1653, 0.8887], ["La", "8j", 0.2112, 0.3235, 0.6178], ["Co", "2a", 0, 0, 0], ["Co", "4g", 0, 0.3346, 0], ["Co", "4h", 0, 0.1664, 0.5], ["Pt", "2d", 0, 0.5, 0.5]], "relaxed_in": "r²SCAN+rVV10", "starting_structure": "a calculated one from the Alexandria database"}, "values": {"plasma_frequency_eV": 2.65, "rms_fermi_velocity_1e5_m_per_s": 3.01, "resistivity_times_mean_free_path_1e-16_ohm_m2": 22.8, "lowest_plasma_frequency_eV": 2.03, "highest_plasma_frequency_eV": 2.92, "resistivity_times_mean_free_path_along_best_axis_1e-16_ohm_m2": 19.4, "resistivity_times_mean_free_path_along_worst_axis_1e-16_ohm_m2": 34.6, "spin_polarisation_of_current_percent": -4}, "ground_state": {"method": "r²SCAN+rVV10", "program": "dft", "energy_above_hull_meV_per_atom": 125, "magnetic_order": "ferromagnetic"}, "notes_on_the_results": {"notes": ["The plasma frequency is 2.92 eV along b, 2.90 at 3° from a and 2.03 at 3° from the normal to the ab plane, with a root mean square of 2.65.", "The resistivity times λ is 19.4 × 10⁻¹⁶ Ω m² at 4° from a, 19.5 along b and 34.6 at 4° from the normal to the ab plane, with a harmonic mean of 22.8.", "The mean plasma frequency is 1.84 eV for the majority spin and 1.91 eV for the minority spin, which add in squares. In these sums the two spins have 0.52 and 0.39 states per eV and atom, with root-mean-square velocities of 2.76 and 3.32 × 10⁵ m/s. With one relaxation time, the current's spin polarisation is 4%, in favour of the minority spin.", "The remaining notes are on the crystal's structure and ground state.", "DFT often gives a metal weak moments that the real one lacks, so this one's may not be real."]}, "run_times": {"this_property": ["r²SCAN+rVV10 single point with band energies, 16 runs (18 atoms, 196 k-points, spin-polarised): from 2.3 min (bands at 377 k-points) to 6.8 min (bands at 320 k-points) on 16 vCPUs, summing to 70 min.", "BoltzTraP2, band interpolation and Boltzmann transport, 5 runs (18 atoms): from 4 s (30 bands, 322 irreducible k-points) to 30 s (31 bands, 2,263 irreducible k-points) on 4 vCPUs (AMD EPYC), summing to 52 s.", "Together these used 19 vCPU-hours."]}}